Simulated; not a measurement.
{"title": "Re dissolved in Nb₂N", "series": ["Guests in Nb₂N, between the sites", "Guests in Nb₂N, on the Nb site", "Re in conducting nitrides, between the sites", "Re in conducting nitrides, on a metal's site"], "method": "Plane-wave PAW DFT in our DFT code, in a neutral periodic cell of the ideal crystal, of fixed size, at 0 K, with no zero-point energy or spin–orbit coupling. The learned potential PET-OMat-S 1.0 proposed starting structures, and gives none of the values. r²SCAN relaxed them with quicker settings: a 2×2×2 k-mesh, a smearing of 0.2 eV, coarser grids, larger cores for a host's late metals, and plane waves that fade out around 390 eV. r²SCAN's energies are single points at those structures, on a 6×6×6 mesh (interpolated from a coarser one) with that cutoff at 510 eV and a search for lower electronic and magnetic states, and are extrapolated from a smearing of 0.1 eV to none. PBEsol, RPBE and optB86b-vdW gave single points on the coarse mesh, with spin only where r²SCAN has moments and with those structures stretched to each one's own lattice, and take r²SCAN's correction for the mesh. As a second code, VASP repeated r²SCAN's single points on the coarse mesh, at 600 eV and with its own PAW datasets, and takes the same correction. It's left out where its run seems to have lost the guest's moment, or didn't converge.", "definitions": "A solution energy is that of putting one guest atom in the crystal, and is positive where that costs energy. The guest comes from hexagonal close-packed Re. A removed host atom goes to a reservoir at either of two limits. Each is where the host meets that pure element (body-centred cubic Nb; N₂ gas) or, if that comes first, where the other element's vacancies cost nothing. Each method has its own limits, which are named as in r²SCAN. These are outer bounds, which ignore antisites, the host's other compounds and any that the guest would form. A relaxation volume is by how much the defect would swell the crystal at a fixed shape (which the bulk modulus also assumes), from the cell's pressure. The strain energy is roughly what that swelling would take off the solution energy, and hasn't been taken off. A route's highest saddle includes the making of any vacancy, and so is its activation energy in equilibrium, along its easiest direction. Routes and sites that aren't listed aren't compared, and may be lower.", "known_errors": "These solution energies haven't been checked against measurements. Interstitials' barriers in compounds haven't been checked against measurements. In compounds, activation energies were on average 51% off the measured ones, and 9 of 10 were too high. That misses our mark for the values. In tests, a final mesh 1.6 times as dense moved 9 solution energies by 0.03 eV on average (0.9% of their size, and 0.06 eV at most). Cells of twice the size moved 15 solution energies by 0.05 eV on average (1.4% of their size, and 0.19 eV at most). VASP in our DFT code's place moved 9 solution energies by 0.01 eV on average (0.3% of their size, and 0.03 eV at most).", "host": {"name": "Nb₂N", "structure": "ε-Fe₂N type, a hexagonal metal with half its octahedral holes filled", "space_group": "P-31m (162)", "r²SCAN lattice constants, Å": [5.304, 5.304, 4.977], "r²SCAN bulk modulus, GPa": 270, "supercell": "108 sites, at least 11.72 Å from their images", "formation energy, eV per atom": {"r²SCAN": -1.05, "PBEsol": -1.07, "RPBE": -0.81, "optB86b-vdW": -1.05, "r²SCAN in VASP": -1.06}, "r²SCAN mean Bader charges, e": {"Nb": 0.89, "N": -1.78}, "r²SCAN chemical potentials, in eV from the pure elements'": {"Nb-rich": {"Nb": 0.0, "N": -3.15}, "N-rich": {"Nb": -1.58, "N": 0.0}}}, "sites": {"on the Nb site": {"solution energy, eV": {"against pure Nb": {"r²SCAN": 1.97, "PBEsol": 1.87, "RPBE": 1.86, "optB86b-vdW": 1.85, "r²SCAN in VASP": 1.98}, "Nb-rich": {"r²SCAN": 1.97, "PBEsol": 1.87, "RPBE": 1.86, "optB86b-vdW": 1.85, "r²SCAN in VASP": 1.98}, "N-rich": {"r²SCAN": 0.39, "PBEsol": 0.26, "RPBE": 0.64, "optB86b-vdW": 0.28, "r²SCAN in VASP": 0.39}}, "agreement": "r²SCAN, PBEsol, RPBE and optB86b-vdW put its value against pure Nb from 1.85 to 1.97 eV, a spread of 6% of r²SCAN's value.", "in r²SCAN": {"guest's nearest atoms' distances, Å": {"N": [2.07, 2.15, 2.15]}, "guest's Bader charge, e": -0.11, "guest's Bader volume, Å³": 18.6, "guest's moment, μB": 0.0, "relaxation volume, Å³": -2.9, "those distances in the perfect crystal, Å": {"N": [2.16, 2.17, 2.17]}, "guest's distance from the site, Å": 0.08, "largest move of a host atom, Å": 0.06, "strain energy of the fixed cell, eV": 0.01, "atoms around the guest (x y z from it, Å)": "N -0.83 1.43 1.24; N 1.77 -0.06 -1.21; N -0.84 -1.56 -1.21; Nb 0.03 2.96 0.00; Nb -2.58 1.46 0.00; Nb 0.94 1.44 2.47; Nb -1.71 -0.09 2.47; Nb 0.91 1.45 -2.47; Nb -1.71 -0.06 -2.47; Nb 2.65 1.43 0.05; Nb -2.57 -1.58 0.05; Nb 0.91 -1.58 2.50; Nb 0.93 -1.60 -2.48; Nb 2.67 -1.58 0.02; Nb 0.04 -3.10 0.02"}}, "added, as an interstitial": {"solution energy, eV": {"r²SCAN": 5.67, "PBEsol": 5.93, "RPBE": 5.63, "optB86b-vdW": 5.68, "r²SCAN in VASP": 5.69}, "agreement": "r²SCAN, PBEsol, RPBE and optB86b-vdW put it from 5.63 to 5.93 eV, a spread of 5% of r²SCAN's value.", "in r²SCAN": {"form": "The guest lies off the sites, 1.21 Å from the nearest. Empty or shared sites: N (1.2 Å from the guest), Nb (1.5 Å from the guest). An atom of Nb (2.3 Å from the guest) lies off the sites, 2.1 Å from an atom of N. An atom of N (3.6 Å from the guest) lies off the sites, 2.14 Å from an atom of Nb.", "guest's nearest atoms' distances, Å": {"Nb": [2.27, 2.32, 2.42, 2.84, 2.89, 2.93]}, "guest's Bader charge, e": -1.51, "guest's Bader volume, Å³": 21.2, "guest's moment, μB": 0.0, "relaxation volume, Å³": 19.9, "atoms around the guest (x y z from it, Å)": "Nb 0.77 2.12 0.31; Nb 0.75 -2.19 -0.07; Nb -2.37 -0.42 0.24; Nb 1.57 -0.18 -2.36; Nb -1.04 1.39 -2.31; Nb 1.54 -0.13 2.49; Nb -1.09 1.36 2.52; Nb -1.10 -1.68 -2.33; Nb -1.06 -1.68 2.50; N 2.52 1.46 1.36; Nb 3.27 -0.13 0.07; N 2.52 -1.75 -1.21; N -0.24 3.08 -1.26; N -2.89 1.38 1.31", "strain energy of the fixed cell, eV": 0.23}}}, "compared": {"Nb-rich": {"lowest of these sites": {"r²SCAN": "Nb site", "PBEsol": "Nb site", "RPBE": "Nb site", "optB86b-vdW": "Nb site", "r²SCAN in VASP": "Nb site"}, "each route's highest saddle over the guest on its lowest site, eV": {"as an interstitial": {"r²SCAN": 6.21, "PBEsol": 6.36, "RPBE": 6.08, "optB86b-vdW": 6.08, "r²SCAN in VASP": 6.22}, "by Nb vacancies": {"r²SCAN": 5.73, "PBEsol": 6.24, "RPBE": 5.32, "optB86b-vdW": 5.95, "r²SCAN in VASP": 5.73}}, "lowest of these routes": {"r²SCAN": "by Nb vacancies", "PBEsol": "by Nb vacancies", "RPBE": "by Nb vacancies", "optB86b-vdW": "by Nb vacancies", "r²SCAN in VASP": "by Nb vacancies"}}, "N-rich": {"lowest of these sites": {"r²SCAN": "Nb site", "PBEsol": "Nb site", "RPBE": "Nb site", "optB86b-vdW": "Nb site", "r²SCAN in VASP": "Nb site"}, "each route's highest saddle over the guest on its lowest site, eV": {"as an interstitial": {"r²SCAN": 7.79, "PBEsol": 7.96, "RPBE": 7.3, "optB86b-vdW": 7.65, "r²SCAN in VASP": 7.81}, "by Nb vacancies": {"r²SCAN": 4.15, "PBEsol": 4.63, "RPBE": 4.1, "optB86b-vdW": 4.37, "r²SCAN in VASP": 4.14}}, "lowest of these routes": {"r²SCAN": "by Nb vacancies", "PBEsol": "by Nb vacancies", "RPBE": "by Nb vacancies", "optB86b-vdW": "by Nb vacancies", "r²SCAN in VASP": "by Nb vacancies"}}}, "run_times": ["r²SCAN relaxation of the perfect supercell, in our DFT code (108 atoms): 61 s on 16 vCPUs (AMD EPYC).", "r²SCAN single points at the full cutoff, on the fine mesh with a search for lower electronic states, and on the coarse mesh, in our DFT code (108 atoms): 679 s on 16 vCPUs (AMD EPYC).", "single points in PBEsol, RPBE, optB86b-vdW, in our DFT code (108 atoms): 146 s on 8 vCPUs (AMD EPYC).", "relaxations of a reference crystal or molecule in each functional, in our DFT code, 8 runs (1 to 9 atoms): 7 to 87 s each on 8 vCPUs (AMD EPYC).", "a search for single sites' forms with the learned potential PET-OMat-S 1.0, which only proposes structures (108 atoms): 69 s on 4 vCPUs (AMD EPYC).", "r²SCAN relaxations of one site, in our DFT code (108 atoms): 274 s on 8 vCPUs (AMD EPYC 9755).", "r²SCAN single points at the full cutoff, on the fine mesh with a search for lower electronic states, and on the coarse mesh, in our DFT code, 6 runs (108 to 109 atoms): 32 to 41 s each on one H100.", "single points in PBEsol, RPBE, optB86b-vdW, in our DFT code, 2 runs (108 to 109 atoms): 15 to 30 s each on one H100.", "a search for forms and paths with the learned potential PET-OMat-S 1.0, which only proposes structures (109 atoms): 1,124 s on 8 vCPUs (AMD EPYC).", "a stretch of the search for the lowest path, which is many r²SCAN relaxations and elastic bands, in our DFT code (109 atoms): 713 s on one H100."]}